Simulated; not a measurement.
{"series": "Core levels of the products of the adsorption of the hydrogen halides on bare Pt(111)", "what_changes": "the halogen", "about": "These values are gathered from the members' own records, and the series may have further members that aren't given here. A pair of members is compared in the methods that have both. The methods disagree on it if two put it in opposite orders, each by more than any stated margin, and it's otherwise too close to tell if one is within that margin. Signs are counted likewise. A percentage is null where the mean size is within the margin. Agreement between methods doesn't show that they're right.", "quantities": [{"quantity": "shift of the named atom's line from the free molecule's, in eV", "methods_and_checks": ["Plane-wave PAW DFT in VASP 6.6.1, as the difference of total energies with and without a core hole, corrected on a surface for the hole's periodic images. Each functional takes the same structure, which r²SCAN+rVV10 in our DFT code relaxed, mostly from a learned potential's proposal. Each element's binding energies are tied to one measured line, so the functionals' agreement on their size shows little, and it's their changes between members that test them. The runs have a frozen core, and on our test molecules r²SCAN's 2p shifts of Al, Si, P and S were on average 6 to 7% larger than all-electron PySCF's, by up to 0.6 eV, and some metals' were off by as large a share or more. A small shift whose initial- and final-state parts nearly cancel can be off by a larger one. A member with unlike atoms of an element gives the sort that its note names. Unless the quantity names an element, that atom can be of another element from one member to the next, as the one that binds comes first. Outside metals each face has its own zero, its vacuum level, so a change of binding energy between faces includes that of their potentials, and spectra wouldn't show it as it stands. Members can differ in their site and coverage, and their own records have the known errors."], "members": [{"member": "HCl", "note": "2p3/2 of Cl, bonded to 3 Pt of the surface; counted from free HCl's Cl bonded to H", "r²SCAN": -3.15, "RPBE": -3.31, "PBEsol": -2.96}, {"member": "HBr", "note": "3d5/2 of Br, bonded to 3 Pt of the surface; counted from free HBr's Br bonded to H", "r²SCAN": -2.64, "RPBE": -2.76, "PBEsol": -2.46}], "agreement": {"margin": 0.1, "all methods": {"on_each_member's_sign": {"agree": 2, "disagree": 0}, "on_each_pair's_order": {"agree": 1, "disagree": 0}}, "RPBE against r²SCAN": {"on_each_member's_sign": {"agree": 2, "disagree": 0}, "on_each_pair's_order": {"agree": 1, "disagree": 0}, "mean_difference": -0.14, "mean_absolute_difference_as_percent_of_the_mean_size": 4.8, "mean_absolute_difference_in_changes_between_members_as_percent_of_their_mean_size": 7.8}, "PBEsol against r²SCAN": {"on_each_member's_sign": {"agree": 2, "disagree": 0}, "on_each_pair's_order": {"agree": 1, "disagree": 0}, "mean_difference": 0.185, "mean_absolute_difference_as_percent_of_the_mean_size": 6.4, "mean_absolute_difference_in_changes_between_members_as_percent_of_their_mean_size": 2.0}}}, {"quantity": "shift from the substrate's own line, of a surface atom that the species has changed, in eV", "methods_and_checks": ["Plane-wave PAW DFT in VASP 6.6.1, as the difference of total energies with and without a core hole, corrected on a surface for the hole's periodic images. Each functional takes the same structure, which r²SCAN+rVV10 in our DFT code relaxed, mostly from a learned potential's proposal. Each element's binding energies are tied to one measured line, so the functionals' agreement on their size shows little, and it's their changes between members that test them. The runs have a frozen core, and on our test molecules r²SCAN's 2p shifts of Al, Si, P and S were on average 6 to 7% larger than all-electron PySCF's, by up to 0.6 eV, and some metals' were off by as large a share or more. A small shift whose initial- and final-state parts nearly cancel can be off by a larger one. A member with unlike atoms of an element gives the sort that its note names. Unless the quantity names an element, that atom can be of another element from one member to the next, as the one that binds comes first. Outside metals each face has its own zero, its vacuum level, so a change of binding energy between faces includes that of their potentials, and spectra wouldn't show it as it stands. Members can differ in their site and coverage, and their own records have the known errors."], "members": [{"member": "HCl", "note": "4f7/2 of surface Pt bonded to 9 Pt, and to Cl of the species", "r²SCAN": -0.08, "RPBE": -0.12, "PBEsol": -0.11}, {"member": "HBr", "note": "4f7/2 of surface Pt bonded to 9 Pt, and to Br of the species", "r²SCAN": -0.08, "RPBE": -0.11, "PBEsol": -0.11}], "agreement": {"margin": 0.1, "all methods": {"on_each_member's_sign": {"agree": 0, "disagree": 0, "too_close_to_tell": 2}, "on_each_pair's_order": {"agree": 0, "disagree": 0, "too_close_to_tell": 1}}, "RPBE against r²SCAN": {"on_each_member's_sign": {"agree": 0, "disagree": 0, "too_close_to_tell": 2}, "on_each_pair's_order": {"agree": 0, "disagree": 0, "too_close_to_tell": 1}, "mean_difference": -0.035, "mean_absolute_difference_as_percent_of_the_mean_size": null, "mean_absolute_difference_in_changes_between_members_as_percent_of_their_mean_size": null}, "PBEsol against r²SCAN": {"on_each_member's_sign": {"agree": 0, "disagree": 0, "too_close_to_tell": 2}, "on_each_pair's_order": {"agree": 0, "disagree": 0, "too_close_to_tell": 1}, "mean_difference": -0.03, "mean_absolute_difference_as_percent_of_the_mean_size": null, "mean_absolute_difference_in_changes_between_members_as_percent_of_their_mean_size": null}}}]}